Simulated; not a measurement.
{"formula": "Rb2Tl2HgBr6", "space_group": "C2/m", "property": "band gap", "method": {"name": "HSE06, without phonons or spin–orbit coupling, but for the values that name the coupling", "program": "dft", "known_error": "In our tests on 150 semiconductors to which it gave 1 to 4 eV, HSE06 missed the measured gap by 0.3 eV on average, and was up to about 1 eV too narrow in ionic ones."}, "notes": ["HSE06's band edges were sought on its k-mesh, at points where the ground state's bands lie at or near their edges, and where its own levels pointed to a narrower gap. So a place that symmetry doesn't fix is usually taken from those bands, and is only rough.", "The change that spin–orbit coupling makes to the gap is from HSE06 made self-consistent with it.", "In our tests on five halides of Tl or Pb, HSE06's gap with the coupling was 0.4 to 1.0 eV narrower than the measured one.", "Coordinates of k are in the reciprocal axes of the conventional cell."], "values": {"band_gap_eV": 2.76, "gap_type": "direct", "valence_top_at": "near k = (0.59, 0, −0.06)", "conduction_bottom_at": "near k = (0.59, 0, −0.06)", "least_direct_gap_eV": 2.76, "band_gap_with_spin_orbit_eV": 2.7, "least_direct_gap_with_spin_orbit_eV": 2.7}, "structure": {"cell": {"a": 8.446, "b": 13.431, "c": 7.627, "beta": 110.3}, "sites": [["Rb", "4g", 0, 0.3426, 0], ["Tl", "4h", 0, 0.1853, 0.5], ["Hg", "2a", 0, 0, 0], ["Br", "4i", 0.1894, 0, 0.7551], ["Br", "8j", 0.221, 0.1458, 0.2308]], "relaxed_in": "r²SCAN+rVV10", "starting_structure": "a calculated one from the Alexandria database"}, "ground_state": {"method": "r²SCAN+rVV10", "program": "dft", "energy_above_hull_meV_per_atom": 69, "band_gap_eV": 2.2, "band_gap_with_spin_orbit_eV": 2.14, "magnetic_order": "none"}, "run_times": {"this_property": ["HSE06 single point with band energies, 2 runs (11 atoms): 22 s (12 k-points, bands at 3 k-points) and 35 s (3×3×3 k-mesh, bands at 8 k-points) on 16 vCPUs (Intel Xeon).", "HSE06+SOC single point with band energies (11 atoms, 12 k-points, bands at 3 k-points): 2.1 min on 16 vCPUs (Intel Xeon).", "Together these used 49 vCPU-minutes."]}}